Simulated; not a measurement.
{"formula": "Rb3Cd2Cl7", "space_group": "I4/mmm", "property": "Seebeck coefficient against doping and temperature", "of": {"carriers": "electrons"}, "method": {"name": "Boltzmann equation at a constant relaxation time, on HSE06's bands with spin–orbit coupling, as our own script fitted them to its levels and r²SCAN's", "program": "The DFT code and BoltzTraP2 26.3.1", "known_error": "In our only tests with gaps over 1 eV in r²SCAN, on three oxides and TiCoSb, whose gaps reach 2.2 eV, it fell short of all 14 measured coefficients, typically by a third. Our checks add no k-points between the lines that a note describes, so a value can occasionally be off by several times what they show, above all where many bands cross near an edge, as in a supercell."}, "notes": ["Each mass is that of one parabolic band with as many electrons and the same conductivity or Seebeck coefficient.", "The values without an axis are for grains of all orientations side by side.", "While one sign of carrier conducts, the coefficient depends on how the relaxation time changes with energy, and not on its length. The second set of values has scattering in proportion to the density of states, which in doped crystals missed measurements by more, nearly always falling short, and sometimes had the wrong sign.", "The highest power factor is sought among the dopings of 10¹⁷ to 10²¹ per cm³ that give the coefficient the carriers' own sign, and leave the Fermi level within 0.5 eV of the gap.", "Doping only moves the Fermi level in the static crystal's bands, which is crude at 10²¹ per cm³. Phonon drag and polarons are left out, and whether the crystal can be so doped or so heated isn't calculated.", "The remaining notes are on the crystal's structure and ground state.", "The gap of a halide in r²SCAN+rVV10 is typically 25 to 35% too narrow, by our tests."], "caution": "Some of these results are doubtful; see the notes after them.", "structure": {"cell": {"a": 5.178, "c": 26.273}, "sites": [["Rb", "2a", 0, 0, 0], ["Rb", "4e", 0, 0, 0.18], ["Cd", "4e", 0, 0, 0.3999], ["Cl", "2b", 0, 0, 0.5], ["Cl", "4e", 0, 0, 0.3024], ["Cl", "8g", 0, 0.5, 0.095]], "relaxed_in": "r²SCAN+rVV10", "starting_structure": "a calculated one from the Materials Cloud three-dimensional crystals database, as copied in the data set Massive Atomic Diversity"}, "values": {"net_doping_per_cm3": [1e+18, 1e+19, 1e+20, 1e+21], "seebeck_coefficient_microvolt_per_K": {"300 K": [-410, -220, -72, null], "600 K": [-499, -303, -122, null], "900 K": [-544, -346, -156, null]}, "seebeck_coefficient_with_scattering_by_density_of_states_microvolt_per_K": {"300 K": [-356, -170, -63, null], "600 K": [-459, -266, -110, null], "900 K": [-517, -321, -144, null]}, "seebeck_coefficient_by_axis_microvolt_per_K": {"a": {"300 K": [-414, -225, -75, null], "600 K": [-504, -308, -125, null], "900 K": [-548, -350, -158, null]}, "c": {"300 K": [-372, -177, -5, null], "600 K": [-430, -231, -37, null], "900 K": [-461, -262, -62, null]}}, "conductivity_over_relaxation_time_1e18_per_ohm_m_s": {"300 K": [0.061, 0.61, 5.5, null], "600 K": [0.057, 0.57, 5.4, null], "900 K": [0.055, 0.55, 5.3, null]}, "conductivity_over_relaxation_time_by_axis_1e18_per_ohm_m_s": {"a": {"300 K": [0.082, 0.82, 7.9, null], "600 K": [0.08, 0.8, 7.9, null], "900 K": [0.079, 0.79, 7.8, null]}, "c": {"300 K": [0.019, 0.18, 0.68, null], "600 K": [0.012, 0.11, 0.56, null], "900 K": [0.0079, 0.075, 0.44, null]}}, "fermi_level_above_the_conduction_band_bottom_eV": {"300 K": [-0.06, 0.01, 0.14, null], "600 K": [-0.17, -0.05, 0.12, null], "900 K": [-0.31, -0.12, 0.1, null]}, "conductivity_mass_in_electron_masses": {"300 K": [0.46, 0.47, 0.51, null], "600 K": [0.49, 0.49, 0.52, null], "900 K": [0.51, 0.51, 0.53, null]}, "seebeck_mass_in_electron_masses": {"300 K": [0.52, 0.53, 0.53, null], "600 K": [0.52, 0.52, 0.49, null], "900 K": [0.49, 0.49, 0.46, null]}, "highest_power_factor_over_relaxation_time_1e10_W_per_m_K2_s": {"300 K": 3.6, "600 K": 8.4, "900 K": 13}, "doping_at_that_power_factor_per_cm3": {"300 K": 3e+19, "600 K": 6e+19, "900 K": 9e+19}, "seebeck_coefficient_at_that_power_factor_microvolt_per_K": {"300 K": -133, "600 K": -155, "900 K": -162}, "gap_of_these_bands_eV": 3.91}, "ground_state": {"method": "r²SCAN+rVV10", "program": "dft", "energy_above_hull_meV_per_atom": 15, "magnetic_order": "none"}, "notes_on_the_results": {"notes": ["The bands are r²SCAN's, corrected by a fit to HSE06's own levels at 36 k-points. Near the edges the fit misses a point that is left out of it by about 2 meV, on average.", "The bands have a gap of 3.91 eV, against a gap of 3.24 eV in r²SCAN with spin–orbit coupling.", "The sums count the calculated bands' states within 1.2 eV of the band edges, with BoltzTraP2's limit on the Fermi function's argument (fd._FD_XMAX) set to 60. For the second set, our script finds the mean squared velocity at each energy in bins of 0.005 meV, on up to eight randomly shifted k-meshes.", "BoltzTraP2 interpolated the bands from 613 k-points that symmetry leaves distinct, and misses further points near the edges by about 1 meV. The crystal's lattice planes lie up to 13.1 Å apart, so each k-point near a band edge was put on a line of 16 across the zone, at right angles to those planes. As a check, the sums were repeated with lines of half as many, and with a Fourier series that is smoother from one line to the next, each time with other random shifts. That changes the given tables of Seebeck coefficients and conductivities by 1% or less, with a coefficient's size taken as at least 86 μV/K and at most 500.", "A null Seebeck coefficient at one doping is where the Fermi level would lie over 0.5 eV beyond the gap, which wasn't calculated."]}, "run_times": {"this_property": ["r²SCAN single point, 2 runs (12 atoms): 7 s (25 k-points) and 13 s (100 k-points) on 4 vCPUs (AMD EPYC).", "r²SCAN single point with band energies, 2 runs (12 atoms, 25 k-points): 12 s (bands at 16 k-points) and 18 s (bands at 32 k-points) on 4 vCPUs (AMD EPYC).", "r²SCAN+SOC single point with band energies, 6 runs (12 atoms, 25 k-points): from 11 s (bands at 6 k-points) to 35 s (bands at 78 k-points) on 16 vCPUs (AMD EPYC), summing to 2.1 min.", "Gaussian-process model of a hybrid's correction to the bands, 3 runs: 1 to 2 s each on 4 vCPUs (AMD EPYC), summing to 4 s.", "HSE06+SOC single point with band energies, 3 runs (12 atoms, 25 k-points, light settings): from 50 s (bands at 9 k-points) to 56 s (bands at 12 k-points) on 32 vCPUs (AMD EPYC), summing to 2.7 min.", "r²SCAN+SOC single point with band energies, 3 runs (12 atoms, 25 k-points, bands at 125 k-points): 29 s to 1.7 min each on 16 vCPUs (Intel Xeon), summing to 3.5 min.", "BoltzTraP2, band interpolation and Boltzmann transport, 3 runs (12 atoms, 14 bands): from 23 s to 30 s (both of those: 613 irreducible k-points) on 4 vCPUs (AMD EPYC), summing to 77 s.", "Together these used 3.1 vCPU-hours."]}}